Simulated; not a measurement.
{"formula": "URuSn", "space_group": "P-62m", "property": "band gap", "method": {"name": "HSE06, without phonons or spin–orbit coupling", "program": "dft", "known_error": "In our tests HSE06 closed several narrow gaps, of up to 0.3 eV, and an optical one of 0.75 eV. A zero can also be false where the real crystal has a lower symmetry."}, "notes": ["The remaining notes are on the crystal's structure and ground state.", "A partly filled 5f shell has several states in r²SCAN, and a calculation can end in one that is up to 0.1 eV per atom above the lowest, with another gap and another ranking of the magnetic orders. In our tests, r²SCAN's volumes for metals with moments on uranium ran from 4% too small to 7% too large.", "DFT can miss strong correlation in the 5f bands of uranium, so the real states at the Fermi level may be quite different.", "r²SCAN can give a metal moments that are too large, or that the real one lacks, and can choose the wrong order."], "caution": "The crystal's structure or ground state is in some doubt; see the notes after the results.", "values": {"band_gap_eV": 0.0}, "measured": ["Measured: band gap 0 eV (ZrNiAl type, a metal, no gap)."], "structure": {"cell": {"a": 7.34, "c": 4.022}, "sites": [["U", "3f", 0.4183, 0, 0], ["Ru", "1a", 0, 0, 0], ["Ru", "2d", "1/3", "2/3", 0.5], ["Sn", "3g", 0.7489, 0, 0.5]], "relaxed_in": "r²SCAN", "starting_structure": "a calculated one from the Materials Project"}, "ground_state": {"method": "r²SCAN", "program": "dft", "energy_above_hull_meV_per_atom": 0, "band_gap_eV": 0.0, "band_gap_with_spin_orbit_eV": 0.0, "magnetic_order": "antiferromagnetic"}, "notes_on_the_results": {"notes": ["The remaining notes are on the crystal's structure and ground state.", "The ground state's moments on uranium are the spins alone, without the orbital moments that spin–orbit coupling brings. The real moments on uranium, and their order, may be quite different, and in many such metals they vanish.", "In its magnetic order, a distortion strains the crystal by up to 0.8% and shifts atoms by up to 0.04 Å, which is averaged out in the structure that is given."]}, "run_times": {"this_property": ["HSE06 single point with band energies, 4 runs (18 atoms, 48 k-points, bands at 11 k-points, spin-polarised): 22 to 43 min each on 32 vCPUs, summing to 2.4 h.", "PBEsol+U single point, 3 runs (18 atoms, 2×2×2 k-mesh, spin-polarised): 22 s to 2.1 min each on 4 vCPUs (AMD EPYC), summing to 3.3 min.", "PBEsol+U search for the lowest filling of the orbitals (18 atoms, 2×2×2 k-mesh, spin-polarised, light settings): 70 s on 4 vCPUs (AMD EPYC).", "Together these used 77 vCPU-hours."]}}